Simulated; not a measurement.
{"formula": "Ca2V2O7", "space_group": "C2/m", "property": "infrared spectrum", "method": {"name": "r²SCAN, from the harmonic vibrations at Γ and the Born charges", "program": "dft", "known_error": "In our tests of r²SCAN on 200 measured infrared and Raman lines of 41 crystals, half of the frequencies were within 1.6% and nine in ten within 7%, soft ones worst, but no intensity was compared with a measurement."}, "notes": ["By symmetry, the optical modes are 8Ag + 7Bg, seen in Raman spectra alone; and 6Au + 9Bu, seen in infrared spectra alone.", "Only a few kinds of bond are examined in naming a mode's motion, so it may also stretch others.", "The lines are at their harmonic, transverse frequencies. Stability away from Γ wasn't calculated. Intensities are areas, averaged over directions and for a mole of the formula as it's written. A relative one has the largest as 100, and is null where symmetry forbids the line. Brackets give the direction of the field that is absorbed. Only the main shares of the kinetic energy are given.", "The remaining notes are on the crystal's structure and ground state.", "In our tests on thirteen oxides of pentavalent V, the gap in r²SCAN was from 13% narrower than the measured one to 30% wider, and more often wider."], "caution": "Some of these results are doubtful; see the notes after them.", "structure": {"cell": {"a": 7.221, "b": 9.262, "c": 4.951, "beta": 102.31}, "sites": [["Ca", "4g", 0, 0.3054, 0], ["V", "4i", 0.225, 0, 0.4105], ["O", "2c", 0, 0, 0.5], ["O", "4i", 0.3864, 0, 0.7123], ["O", "8j", 0.2408, 0.1503, 0.2227]], "relaxed_in": "r²SCAN", "starting_structure": "a calculated one from the Alexandria database"}, "values": {"infrared_active_lines": 15, "strongest_line_cm-1": 745, "its_intensity_km_per_mol": 3152, "total_intensity_km_per_mol": 10830, "highest_polar_longitudinal_frequency_cm-1": 993, "lines": [{"frequency_cm-1": 119, "symmetry": "Au (∥ b)", "relative_intensity": 2, "raman_active": false, "kinetic_energy": "O 80%, Ca 17%", "motion": "bends V₂O₇ groups"}, {"frequency_cm-1": 121, "symmetry": "Bu (⊥ b)", "relative_intensity": 1, "raman_active": false, "kinetic_energy": "O 94%", "motion": "bends V₂O₇ groups"}, {"frequency_cm-1": 123, "symmetry": "Bg", "relative_intensity": null, "raman_active": true, "kinetic_energy": "Ca 38%, O 35%, V 27%", "motion": "turns V₂O₇ groups"}, {"frequency_cm-1": 134, "symmetry": "Bg", "relative_intensity": null, "raman_active": true, "kinetic_energy": "O 59%, Ca 37%", "motion": "turns V₂O₇ groups"}, {"frequency_cm-1": 153, "symmetry": "Ag", "relative_intensity": null, "raman_active": true, "kinetic_energy": "O 45%, V 30%, Ca 25%", "motion": "turns V₂O₇ groups"}, {"frequency_cm-1": 169, "symmetry": "Au (∥ b)", "relative_intensity": 0, "raman_active": false, "kinetic_energy": "O 99%", "motion": "bends V₂O₇ groups"}, {"frequency_cm-1": 199, "symmetry": "Bu (⊥ b)", "relative_intensity": 13, "raman_active": false, "kinetic_energy": "Ca 68%, V 19%"}, {"frequency_cm-1": 205, "symmetry": "Bg", "relative_intensity": null, "raman_active": true, "kinetic_energy": "Ca 72%, O 20%"}, {"frequency_cm-1": 236, "symmetry": "Bu (⊥ b)", "relative_intensity": 15, "raman_active": false, "kinetic_energy": "Ca 58%, O 27%, V 16%"}, {"frequency_cm-1": 251, "symmetry": "Ag", "relative_intensity": null, "raman_active": true, "kinetic_energy": "Ca 60%, O 31%"}, {"frequency_cm-1": 278, "symmetry": "Ag", "relative_intensity": null, "raman_active": true, "kinetic_energy": "O 81%, V 18%", "motion": "bends V₂O₇ groups"}, {"frequency_cm-1": 280, "symmetry": "Au (∥ b)", "relative_intensity": 16, "raman_active": false, "kinetic_energy": "Ca 52%, O 33%"}, {"frequency_cm-1": 283, "symmetry": "Bg", "relative_intensity": null, "raman_active": true, "kinetic_energy": "Ca 44%, O 38%, V 19%"}, {"frequency_cm-1": 313, "symmetry": "Ag", "relative_intensity": null, "raman_active": true, "kinetic_energy": "O 69%, V 19%", "motion": "bends V₂O₇ groups"}, {"frequency_cm-1": 314, "symmetry": "Bu (⊥ b)", "relative_intensity": 12, "raman_active": false, "kinetic_energy": "O 84%", "motion": "bends V₂O₇ groups"}, {"frequency_cm-1": 322, "symmetry": "Bg", "relative_intensity": null, "raman_active": true, "kinetic_energy": "O 91%", "motion": "bends V₂O₇ groups"}, {"frequency_cm-1": 333, "symmetry": "Bu (⊥ b)", "relative_intensity": 0, "raman_active": false, "kinetic_energy": "O 78%, V 20%", "motion": "bends V₂O₇ groups"}, {"frequency_cm-1": 362, "symmetry": "Au (∥ b)", "relative_intensity": 1, "raman_active": false, "kinetic_energy": "O 89%", "motion": "bends V₂O₇ groups"}, {"frequency_cm-1": 367, "symmetry": "Ag", "relative_intensity": null, "raman_active": true, "kinetic_energy": "O 82%, V 16%", "motion": "bends V₂O₇ groups"}, {"frequency_cm-1": 386, "symmetry": "Bg", "relative_intensity": null, "raman_active": true, "kinetic_energy": "O 91%", "motion": "bends V₂O₇ groups"}, {"frequency_cm-1": 387, "symmetry": "Bu (⊥ b)", "relative_intensity": 13, "raman_active": false, "kinetic_energy": "O 85%", "motion": "bends V₂O₇ groups"}, {"frequency_cm-1": 440, "symmetry": "Au (∥ b)", "relative_intensity": 0, "raman_active": false, "kinetic_energy": "O 97%", "motion": "bends V₂O₇ groups"}, {"frequency_cm-1": 486, "symmetry": "Ag", "relative_intensity": null, "raman_active": true, "kinetic_energy": "V 64%, O 36%", "motion": "stretches V–O symmetrically"}, {"frequency_cm-1": 745, "symmetry": "Bu (⊥ b)", "relative_intensity": 100, "raman_active": false, "kinetic_energy": "O 81%, V 19%", "motion": "stretches V–O"}, {"frequency_cm-1": 814, "symmetry": "Au (∥ b)", "relative_intensity": 77, "raman_active": false, "kinetic_energy": "O 64%, V 36%", "motion": "stretches V–O antisymmetrically"}, {"frequency_cm-1": 831, "symmetry": "Bu (⊥ b)", "relative_intensity": 81, "raman_active": false, "kinetic_energy": "O 64%, V 36%", "motion": "stretches V–O antisymmetrically"}, {"frequency_cm-1": 852, "symmetry": "Ag", "relative_intensity": null, "raman_active": true, "kinetic_energy": "O 67%, V 32%", "motion": "stretches V–O antisymmetrically"}, {"frequency_cm-1": 876, "symmetry": "Bg", "relative_intensity": null, "raman_active": true, "kinetic_energy": "O 66%, V 34%", "motion": "stretches V–O antisymmetrically"}, {"frequency_cm-1": 907, "symmetry": "Ag", "relative_intensity": null, "raman_active": true, "kinetic_energy": "O 89%", "motion": "stretches V–O symmetrically"}, {"frequency_cm-1": 935, "symmetry": "Bu (⊥ b)", "relative_intensity": 12, "raman_active": false, "kinetic_energy": "O 99%", "motion": "stretches V–O"}]}, "ground_state": {"method": "r²SCAN", "program": "dft", "energy_above_hull_meV_per_atom": 0, "magnetic_order": "none"}, "notes_on_the_results": {"notes": ["The second strongest line, at 831 cm⁻¹, is 81% as strong as the strongest, so a small error could make them change places.", "The Born charges, as means over directions and each element's atoms, are 2.75 for Ca, 4.11 for V and −1.96 for O. A line's dipole needn't follow from the mean Born charges, since their principal values run from −5.95 to −0.52 for O."]}, "run_times": {"this_property": ["r²SCAN DFPT Γ-point phonons, permittivity and Born charges with their ground state (11 atoms, 60 k-points, further k-points of its own for the field's response): 19 s on 16 vCPUs (AMD EPYC)."]}}